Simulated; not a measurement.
{"property": "capture of carriers at a defect's level", "host": "α-Al₂O₃", "formula": "Al2O3", "space_group": "R-3c", "defect": "Cl on a site of O next to Ga on a site of Al", "symbol": "Cl_O–Ga_Al", "level": "(0/-1)", "series": ["Capture at the levels of Cl_O–Ga_Al in α-Al₂O₃", "Capture at the (0/-1) level of Cl_O in α-Al₂O₃, alone and with a neighbouring defect", "Capture at the (0/-1) level of Ga_Al in α-Al₂O₃, alone and with a neighbouring defect"], "method": "Every value is calculated by DFT, and not measured, in our plane-wave PAW DFT code. Each is under its method's name: the screened hybrid HSE06; DD-r²SCAN, which is r²SCAN with a share of 1/ε∞ = 0.322 of unscreened exact exchange; the middle-range hybrid HISS; or plain r²SCAN, whose gap is too narrow. The cell has 190 sites, on r²SCAN's lattice, with one mean-value k-point and smooth cutoffs centred on 510 eV (HSE06 and HISS) and 540 eV (DD-r²SCAN and r²SCAN). Each charge's start came from a search of many sites, shapes and spins in r²SCAN and HSE06, on an earlier build. HSE06 relaxed those starts. To find two states that a downhill path joins, one charge's structure is then given the other charge and relaxed. Each method relaxed both states at those spins, and followed each along the line through the minima, with closed shells kept unpolarised. Lower electronic states were searched for at both minima's structures, and not at the other points. The points take a looser SCF tolerance than the default, which moved a test's energy by under 0.2 meV. Where the carrier leaves its orbital on the defect, the difference of the two curves is extended as a straight line. Levels have Kumagai and Oba's correction (Phys. Rev. B 89, 195205), and count from that method's own band edges. The ions beyond the cell are added, as a second vibration that a point charge displaces, to the relaxation energies, Huang–Rhys factors, light, barriers and cross-sections. Cross-sections follow Alkauskas, Yan and Van de Walle (Phys. Rev. B 90, 075202), on each method's anharmonic curves. All take HSE06's electron–phonon coupling with the bands within 26 meV of the edge, uncorrected for the cell's charge, and a point charge's Sommerfeld factor at HSE06's harmonic mean mass. That analysis is by our own code. There is no spin–orbit coupling, dispersion term, vibrational entropy or narrowing of the gap by vibrations.", "lab_check": {"result": "This kind missed most of the marks that were set before it was compared with measurements. Only its levels passed. The figures are HSE06's, mostly for Si, Ge and GaN, and no gate oxide or silicon nitride was checked.", "levels": "Passed in HSE06 and DD-r²SCAN, and missed in the other two. 55 of 57 were found, and missed by 0.13 eV on average (10% of the gap), and by up to 0.67. DD-r²SCAN's missed by 0.13, HISS's by 0.18 and r²SCAN's by 0.28. Differences within a host missed by 0.14 eV, which is 90% of their mean size, though those over 0.2 eV had the right sign in 93% of pairs. The only three in oxides (Ga₂O₃ and ZnO) were all about 0.4 eV too shallow (34 to 71% of their depth). HSE06's gaps of GaN and AlN are 8% too narrow, and the other hybrids' 5 to 16% too wide. Oxides' gaps may be further off.", "relaxation_energies": "Missed. 20 were too large by 0.17 eV on average (53% of the measured mean), as an offset and not a factor, and the other hybrids' were larger still. In GaN about 0.07 eV of that comes from how the measured ones are defined. Changes within a host were good to 28%, and those over 0.1 eV had the right sign in 96% of pairs. Ten phonon energies were 37% too low, largely as they leave out the ions beyond the cell.", "light": "Missed. All 16 energies were too low, by 0.45 eV on average (17%; DD-r²SCAN's missed by 12% and HISS's by 11%) and by up to 1.3 in ZnO, though changes over 0.2 eV within a host all had the right sign. Ten widths in GaN were within 11% on average, but their order was unreliable.", "cross_sections": "Missed badly. 30 of 44 got a value. The 16 that release under three times their relaxation energy were off by a median factor of 10, and by up to 10⁵. The other 14 were off by a median factor of about 6,000, and by up to 10¹⁰ or more, nearly all too low, as were all 7 at attractive centres.", "barriers": "Missed. The cross-sections' own had a value for only 11, which missed by 0.02 eV on average, or as much as their size. Of the 16 classical barriers on the curves, 8 were under 0.1 eV, and the rest were 0.12 to 2.3 eV. So a high barrier or a small cross-section here doesn't show that the real capture is slow."}, "known_error": "A random sample, of 69 levels of 25 defects, was repeated in HSE06 in a cell about twice as large, at one k-point. In gaps over 2 eV the levels moved by 0.3% of the gap on average, the relaxation energies by 1.5% of their mean and the barriers by 5% of theirs. In narrower gaps those were 1.3%, 7% and 27%, the last mostly in a few cases. Cross-sections typically moved under twofold, but at worst by over 10⁵ (in Ge). By the later, fuller set of those repeats, about one in nine distances between the minima, and one in seven Huang–Rhys factors, moved by 10% or more. Searching 26 crossings in all coordinates changed their barriers by about 20% of their mean, and lowered 5 by over 0.1 eV. In a small cell, VASP's HSE06 repeated 172 sums of the two relaxation energies to 0.3% of their mean in the wider gaps, and to 0.5% in the narrower. In one more it ended in another electronic state, and was 55% higher. A barrier that rests on an extended curve is rough. Searching 61 defects again, with three times the random moves, found a lower state at 7 of their 183 stable charges (4%).", "definitions": "Q is the mass-weighted distance along the straight line from the higher charge's minimum (x = 0) to the lower's (x = 1). A charge's relaxation energy is its energy at the other's structure above its own minimum. Its phonon energy is from the cell's curvature along Q about that minimum, and its Huang–Rhys factor counts the phonons in its relaxation. A barrier on the curves is the least classical energy at which the two states meet, with the carrier at its band's edge. Tunnelling or a crossing off the line can make a real activation energy far lower, and a repulsive centre's field adds to it. Marcus's is (released − λ)²/4λ, for the mean relaxation energy λ, where the two are within twofold. A capture is inverted if it releases more than the final charge's relaxation energy. Light's energies are vertical ones, between the level and that band's edge. They're given where they lie in the gap and both charges keep the carrier on the defect, and don't show that it glows. A width is at half height, for a Gaussian. It takes one vibration along the line for all those in the cell, and so is narrower than they would give wherever soft and stiff ones both take part. A cross-section is for direct capture by many phonons alone, into one final structure, and is the coefficient over √(3kT/m), with the density-of-states mass. It leaves out capture through excited or hydrogen-like states, other vibrations, Auger capture and light, so a real one can be far larger. The carrier is taken to be in its band, though many oxides trap holes by themselves. A host's atom between the sites, with an empty site beside it, has sometimes just swung aside by about 1 Å, with its bonds whole. A small v is a vacancy.", "notes_with_values_in_HSE06_unless_they_name_another_method": ["Some of these results are doubtful; see the notes after them."], "band_gap_eV": {"HSE06": 8.11, "DD-r²SCAN": 10.15, "HISS": 9.45, "r²SCAN": 7.15}, "level_above_valence_band_eV": {"HSE06": 6.41, "DD-r²SCAN": 7.65, "HISS": 7.15, "r²SCAN": 5.67}, "distance_between_the_minima_u½Å": {"HSE06": 2.76, "DD-r²SCAN": 2.58, "HISS": 2.62, "r²SCAN": 2.79}, "longest_move_of_an_atom_Å": {"HSE06": 0.26, "DD-r²SCAN": 0.23, "HISS": 0.24, "r²SCAN": 0.27}, "part_of_each_relaxation_energy_from_ions_beyond_the_cell_eV": 0.39, "states": [{"charge": 0, "net_spin_μB": 1, "structure_in_HSE06": "One Cl lies on a 4-fold site of O, with 3 Al at 2.13 to 2.23 Å, 1 Ga at 2.43 Å and 5 O at 2.70 to 2.75 Å. One Ga lies 0.51 Å from a 6-fold site of Al, with 4 O at 1.90 to 2.42 Å and 1 Cl at 2.43 Å. Those two atoms are 2.43 Å apart.", "relaxation_energy_eV": {"HSE06": 1.56, "DD-r²SCAN": 1.64, "HISS": 1.67, "r²SCAN": 1.51}, "phonon_energy_meV": {"HSE06": 35, "DD-r²SCAN": 39, "HISS": 39, "r²SCAN": 34}, "Huang_Rhys_factor": {"HSE06": 37.0, "DD-r²SCAN": 36.0, "HISS": 37.0, "r²SCAN": 37.0}}, {"charge": -1, "net_spin_μB": 0, "structure_in_HSE06": "One Cl lies on a 4-fold site of O, with 3 Al at 2.13 to 2.23 Å, 1 Ga at 2.56 Å and 4 O at 2.69 to 2.74 Å. One Ga lies 0.77 Å from a 6-fold site of Al, with 3 O at 2.04 to 2.17 Å and 1 Cl at 2.56 Å. Those two atoms are 2.56 Å apart.", "relaxation_energy_eV": {"HSE06": 1.56, "DD-r²SCAN": 1.68, "HISS": 1.73, "r²SCAN": 1.47}, "phonon_energy_meV": {"HSE06": 37, "DD-r²SCAN": 41, "HISS": 41, "r²SCAN": 36}, "Huang_Rhys_factor": {"HSE06": 35.0, "DD-r²SCAN": 35.0, "HISS": 36.0, "r²SCAN": 33.0}}], "electron_capture": {"reaction": "Cl_O–Ga_Al(0) + e⁻ → Cl_O–Ga_Al(-1)", "centre": "neutral", "energy_released_eV": {"HSE06": 1.7, "DD-r²SCAN": 2.5, "HISS": 2.3, "r²SCAN": 1.48}, "barrier_on_the_curves_eV": {"HSE06": 0.0, "HISS": 0.05, "r²SCAN": 0.0}, "Marcus's_barrier_eV": {"HSE06": 0.0, "DD-r²SCAN": 0.11, "HISS": 0.05, "r²SCAN": 0.0}, "emitted_light_eV": {"HSE06": 0.14, "DD-r²SCAN": 0.83, "HISS": 0.57}, "absorbed_light_that_frees_the_carrier_eV": {"HSE06": 3.26, "DD-r²SCAN": 4.14, "HISS": 3.97, "r²SCAN": 2.99}, "direct_multiphonon_cross_section_at_300_K_cm²": {"HSE06": 4.9e-14, "DD-r²SCAN": 3.6e-15, "HISS": 1.4e-14, "r²SCAN": 5.4e-14}, "its_range_among_the_hybrids_in_decades": 1.1, "in_HSE06": {"coupling_eV_per_u½Å": 0.08, "coupling_taken_at": "Cl_O–Ga_Al(-1)", "Sommerfeld_factor_at_300_K": 1.0, "coefficient_at_300_K_cm³_per_s": 9.2e-07, "cross_section_cm²": {"150 K": 7.2e-14, "450 K": 3.7e-14}, "its_activation_energy_near_300_K_eV": -0.02}}, "hole_capture": {"reaction": "Cl_O–Ga_Al(-1) + h⁺ → Cl_O–Ga_Al(0)", "centre": "attractive", "energy_released_eV": {"HSE06": 6.41, "DD-r²SCAN": 7.65, "HISS": 7.15, "r²SCAN": 5.67}, "barrier_on_the_curves_eV": {"HSE06": "over 2.5", "DD-r²SCAN": "over 2.5", "HISS": "over 2.5", "r²SCAN": "over 2.5"}, "Marcus's_barrier_eV": {"HSE06": "over 2.5", "DD-r²SCAN": "over 2.5", "HISS": "over 2.5", "r²SCAN": "over 2.5"}, "emitted_light_eV": {"HSE06": 4.86, "DD-r²SCAN": 6.01, "HISS": 5.48, "r²SCAN": 4.16}, "its_width_at_0_K_eV": {"HSE06": 0.67, "DD-r²SCAN": 0.7, "HISS": 0.71, "r²SCAN": 0.67}, "absorbed_light_that_frees_the_carrier_eV": {"HSE06": 7.97, "DD-r²SCAN": 9.32, "HISS": 8.88, "r²SCAN": 7.14}, "doubts_on_the_cross_section": "In HSE06 the capture releases over three times its relaxation energy, where one vibration gives far too little, and other routes usually take over. An attractive centre often captures much faster through its hydrogen-like states.", "direct_multiphonon_cross_section_at_300_K_cm²": {"HSE06": "under 1e-24", "DD-r²SCAN": "under 1e-24", "HISS": "under 1e-24", "r²SCAN": "under 1e-24"}, "in_HSE06": {"coupling_eV_per_u½Å": 0.044, "coupling_taken_at": "Cl_O–Ga_Al(0)", "Sommerfeld_factor_at_300_K": 15.0}}, "agreement_between_methods": {"the_level_lies": {"in the gap's upper half": "HSE06, DD-r²SCAN, HISS and r²SCAN"}, "the_lower_barrier_on_the_curves_is": {"the electron's": "HSE06, DD-r²SCAN, HISS and r²SCAN"}, "the_electron's_capture_is": {"inverted": "HSE06, DD-r²SCAN, HISS and r²SCAN"}, "the_hole's_capture_is": {"inverted": "HSE06, DD-r²SCAN, HISS and r²SCAN"}, "range_of_λ_among_the_hybrids_as_percent_of_its_mean": 9}, "atoms_in_HSE06": {"orbital_that_takes_the_carrier": "By Löwdin's projections at x = 0.5 and one k-point, which can make like atoms differ, it has 50% on Ga1 (mostly s), 11% on O1 (mostly p), 10% on O3 (mostly p) and 9% on O2 (mostly p), and 2% on the half of the atoms that is furthest from the defect.", "bonds_and_near_distances_that_change_most_Å_from_0_to_-1": ["O1–Ga1 1.902 → 2.044", "O3–Ga1 2.024 → 2.165", "O2–Ga1 1.979 → 2.112", "Cl1–Ga1 2.432 → 2.556", "Al2–O3 1.901 → 1.824", "Al4–O4 2.045 → 2.121"], "columns": "atom | place at x = 0, in Å from the defect's middle | move to x = 1, in Å | moments at x = 0 and 1, in μB | Bader charges likewise", "nearest_atoms": ["Cl1 | -0.43 -0.70 0.89 | 0.01 0.04 -0.06 | 0.05 0.00 | -0.90 -0.91", "Ga1 | 0.43 0.70 -0.89 | -0.01 -0.01 -0.26 | 0.40 0.00 | 1.44 0.85", "O1 | 1.41 2.29 -1.26 | 0.08 0.14 0.04 | 0.12 0.00 | -1.63 -1.69", "O2 | -1.51 0.78 -1.26 | -0.18 0.00 0.03 | 0.10 0.00 | -1.64 -1.69", "O3 | 1.20 -1.12 -1.32 | 0.08 -0.17 0.01 | 0.11 0.00 | -1.64 -1.70", "Al1 | -2.29 -0.73 1.93 | 0.03 0.01 -0.01 | 0.01 0.00 | 2.57 2.57", "Al2 | 0.49 -2.38 -0.09 | 0.01 -0.01 0.01 | 0.01 0.00 | 2.58 2.58", "Al3 | 0.42 0.81 2.30 | 0.01 0.01 -0.03 | 0.01 0.00 | 2.58 2.58", "Al4 | -2.00 2.02 0.13 | 0.03 -0.01 0.01 | 0.01 0.00 | 2.59 2.59", "O4 | -3.53 2.07 -1.22 | -0.06 0.04 0.00 | 0.00 0.00 | -1.72 -1.72"]}, "curves_in_HSE06": {"columns": "x | Q in u½Å | the cell's energy in eV above its own minimum, of Cl_O–Ga_Al(0) | of Cl_O–Ga_Al(-1). Brackets mark a point that the curve leaves out, as one charge's electrons are changing their state there or before it, and a dash one that wasn't obtained.", "points": ["-1.77 | -4.89 | 2.542 | –", "-1.19 | -3.30 | 1.343 | (3.489)", "-0.75 | -2.08 | 0.581 | (2.725)", "-0.35 | -0.97 | 0.132 | 1.918", "0.00 | 0.00 | 0.000 | 1.162", "0.25 | 0.69 | 0.071 | 0.682", "0.50 | 1.38 | 0.288 | 0.311", "0.75 | 2.07 | 0.653 | 0.079", "1.00 | 2.76 | 1.161 | 0.000", "1.33 | 3.69 | 2.055 | 0.142", "1.69 | 4.67 | 3.239 | 0.597", "2.06 | 5.69 | 4.709 | 1.391", "2.46 | 6.80 | 6.529 | 2.587"]}, "host_crystal": {"primitive_cell_Å": ["-4.7596 0.0000 0.0000", "2.3798 -4.1219 0.0000", "-2.3798 1.3740 4.3321"], "supercell_matrix": [[-2, -3, -1], [0, 2, -1], [3, 0, -1]], "nearest_image_Å": 12.7, "means_over_directions_in_r²SCAN": {"optical_permittivity": 3.1, "static_permittivity": 10.1, "mean_longitudinal_optical_phonon_meV": 108}, "masses_of_one_band_and_valley_in_HSE06": {"electron": {"density_of_states": 0.38, "harmonic_mean": 0.38}, "hole": {"density_of_states": 2.1, "harmonic_mean": 0.9}}}, "notes_on_the_results": {"notes_with_values_in_HSE06_unless_they_name_another_method": ["Cl_O–Ga_Al(0) is never the lowest charge (a negative U), by at least 0.20 eV: +1 and -1 are equal at 6.62 eV from the valence band's edge."]}, "run_times": ["HSE06 relaxation and search for lower electronic states in our DFT code, 3 runs (190 atoms): 25 to 27 s each on one H100.", "HSE06 in our DFT code: both charges' relaxations, the points of both curves, and the searches for lower electronic states (190 atoms): 138 s on one H100.", "HSE06 relaxation of the perfect supercell, and band edges in the primitive cell, in our DFT code (190 atoms): 22 s on one H200.", "HSE06 electron–phonon couplings with the band edges in our DFT code (190 atoms): 112 s on one H100.", "DD-r²SCAN in our DFT code: both charges' relaxations, the points of both curves, and the searches for lower electronic states (190 atoms): 210 s on one H100.", "DD-r²SCAN relaxation of the perfect supercell, and band edges in the primitive cell, in our DFT code (190 atoms): 14 s on one H200.", "HISS in our DFT code: both charges' relaxations, the points of both curves, and the searches for lower electronic states (190 atoms): 188 s on one H100.", "HISS relaxation of the perfect supercell, and band edges in the primitive cell, in our DFT code (190 atoms): 28 s on one H200.", "r²SCAN in our DFT code: both charges' relaxations, the points of both curves, and the searches for lower electronic states (190 atoms): 648 s on 32 vCPUs (Intel Xeon 6975P-C).", "r²SCAN relaxation of the perfect supercell, and band edges in the primitive cell, in our DFT code (190 atoms): 12 s on 32 vCPUs (AMD EPYC)."]}